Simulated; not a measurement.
{"formula": "RbBi2", "space_group": "Fd-3m", "property": "the elastic constants, and the bulk, shear and Young's moduli, in HSE06", "method": {"name": "small strains in HSE06, starting from the crystal as relaxed in HSE06", "program": "dft", "run_in": "HSE06", "as_run": ["The DFT code strained the relaxed crystal in HSE06. Its stresses are corrected for a coarse k-mesh by runs of r²SCAN. r²SCAN has next to no gap there, so a second coarse mesh checks that correction."], "in_general": "The crystal is relaxed in HSE06, with D3 dispersion if its ground state is in HSE06+D3 or has layers, chains or molecules, and strained slightly along each independent direction, in its magnetic order. Each cell's atoms are relaxed on a coarse k-mesh, and r²SCAN's change of stress on a fine one corrects for that, except in magnetic, correlated or nearly gapless insulators. The moduli are Hill's means at 0 K. The DFT code relaxes the crystal and each strained cell's atoms, and gives the stresses. Our own scripts combine them and fit the constants.", "caveats": ["Those differ slightly, which adds to the error of any difference between the runs, and can by itself fail a check."]}, "structure": {"origin_choice": 2, "cell": {"a": 9.634}, "sites": [["Rb", "8a", 0.125, 0.125, 0.125], ["Bi", "16d", 0.5, 0.5, 0.5]], "relaxed_in": "HSE06", "starting_structure": "a calculated one from the Materials Project"}, "values": {"bulk_modulus_in_HSE06_in_GPa": 30, "shear_modulus_in_HSE06_in_GPa": 10, "Young's_modulus_in_HSE06_in_GPa": 26}, "notes_on_the_results": {"notes": ["The DFT code strained the relaxed crystal in HSE06. Its stresses are corrected for a coarse k-mesh by runs of r²SCAN. r²SCAN has next to no gap there, so a second coarse mesh checks that correction.", "Elastic constants in GPa (atoms relaxed under strains of about 2%): C₁₁ = 44.5, C₁₂ = 23.4, C₄₄ = 9.2.", "A polycrystal, by Hill's mean: bulk modulus 30.5 GPa, shear modulus 9.7 GPa, Young's modulus 26.3 GPa, Poisson's ratio 0.36.", "With 125 k-points on the coarse mesh in place of 64, the bulk and shear moduli are 30.3 and 7.6 GPa, and single strains' stiffnesses move by up to 26%.", "Held at HSE06's lattice and not its own, and with its atoms relaxed, r²SCAN gives a bulk modulus of 31.1 GPa and a shear modulus of 9.8 GPa."], "on_the_method": {"caveats": ["With 125 k-points on the coarse mesh in place of 64, the bulk and shear moduli are 30.3 and 7.6 GPa, and single strains' stiffnesses move by up to 26%."]}}, "run_times": {"this_calculation": ["r²SCAN relaxation in a fixed cell for the elastic constants, 3 runs (6 atoms, 10×10×10 k-mesh): from 10 s (1 step) to 32 s (3 steps) on 16 vCPUs (AMD EPYC), summing to 72 s.", "HSE06 relaxation in a fixed cell for the elastic constants, 2 runs (6 atoms, 4×4×4 k-mesh): 54 s (2 steps) and 1.7 min (3 steps) on 16 vCPUs (AMD EPYC).", "r²SCAN single point for the elastic constants, 4 runs (6 atoms): from 7 s (4×4×4 k-mesh) to 8 s (5×5×5 k-mesh) on 4 vCPUs (Intel Xeon), summing to 30 s.", "r²SCAN single point for the elastic constants, 2 runs (6 atoms, 10×10×10 k-mesh): 7 to 8 s each on 16 vCPUs (AMD EPYC).", "HSE06 single point for the elastic constants, 2 runs (6 atoms, 5×5×5 k-mesh): 48 s each on 16 vCPUs (AMD EPYC).", "Together these used 93 vCPU-minutes."]}}